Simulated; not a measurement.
{"formula": "FeSb3", "space_group": "Im-3", "property": "orbital make-up of the electronic states", "method": {"name": "r²SCAN, with Löwdin's projections of the states", "program": "our DFT code", "known_error": "In our tests on 61 crystals, our DFT code and VASP agreed within 0.05 eV on a centre and 1 point on a share nine times in ten, but another choice of orbitals often changes a share by 10 to 60% of itself, and typically moves a centre by 0.1 eV, or by 0.3 for an early metal's d and 0.7 for a metal's p."}, "notes": ["Our DFT code projects the states on free atoms' orbitals, made orthogonal by Löwdin's method, and our own script averages over energy, so counts and shares are approximate.", "A shell's centre is the mean energy of the middle 80% of its filled states, over all its element's atoms, and its marks are the means around their 10% and 90% points. Its count includes its share of the bonds, so a formally empty shell has one too.", "Energies are from the Fermi level, and states are counted down to −12 eV, or −17 for Sb 5s and Sb 5p. A shell may have gaps between its marks, so its centre is a mean and needn't be a level. Weight in a distant band can pull a mark far out, and the centre too.", "Densities of states are of both spins, and are converged to about 5%, except beside narrow peaks and in dips. Those at the Fermi level are averaged over about 0.1 eV, so beside a steep edge they take in its tail.", "The rest of the states lies in shells that aren't named, such as most elements' outer s, or in no orbital, as between the atoms. Most metals' empty p shells aren't projected on, so their neighbours' counts and shares take in part of that weight.", "These states are calculated without spin–orbit coupling, which would split Sb 5p.", "The remaining notes are on the crystal's structure and ground state.", "r²SCAN puts the magnetic metals Cr, Fe and Co too low in energy beside many of their compounds, so one that has been made can seem unstable, most of all where that element is among its competing phases.", "r²SCAN can give a metal moments that are too large, or that the real one lacks, and can choose the wrong order."], "caution": "The crystal's structure or ground state is in some doubt; see the notes after the results.", "structure": {"cell": {"a": 9.2}, "sites": [["Fe", "8c", 0.25, 0.25, 0.25], ["Sb", "24g", 0, 0.1575, 0.338]], "relaxed_in": "r²SCAN", "starting_structure": "a calculated one from the Materials Project"}, "values": {"filled_shells": {"Fe 3d": {"electrons_per_atom": 6.9, "centre_eV": -1.88, "lower_mark_eV": -3.6, "upper_mark_eV": -0.4}, "Sb 5s": {"electrons_per_atom": 1.7, "centre_eV": -9.21, "lower_mark_eV": -11.5, "upper_mark_eV": -5.0}, "Sb 5p": {"electrons_per_atom": 3.3, "centre_eV": -2.94, "lower_mark_eV": -7.0, "upper_mark_eV": -0.8}}, "states_at_the_fermi_level_per_eV_per_atom": 0.16, "mean_states_per_eV_per_atom_in_ranges_from_the_fermi_level": {"−1.5 to 0 eV": 0.88, "−0.3 to 0 eV": 0.72, "0 to 0.3 eV": 0.22, "0 to 1.5 eV": 0.41}, "shares_at_the_fermi_level_percent": {"Fe 3d": 62, "Sb 5p": 32, "Sb 5s": 2, "the rest": 4}, "states_at_the_fermi_level_per_eV_per_atom_of_its_element": {"Fe 3d": 0.41, "Sb 5s": 0.005, "Sb 5p": 0.069}}, "ground_state": {"method": "r²SCAN", "program": "our DFT code", "energy_above_hull_meV_per_atom": 49, "magnetic_order": "antiferromagnetic"}, "notes_on_the_results": {"notes": ["Within 1.5 eV of the Fermi level the density of states, per eV and atom and averaged over about 0.1 eV, is highest (1.62) at −1.45 eV. It stays above half of that from −1.93 to −0.93 eV, which reaches beyond those 1.5 eV. Within 1.5 eV of the Fermi level it is lowest (0.13) at +0.05 eV.", "The remaining notes are on the crystal's structure and ground state.", "The ground state's bands, in r²SCAN, touch or overlap only slightly, and that functional can close a real gap."]}, "run_times": {"this_property": ["Our DFT code, r²SCAN single point with density of states (32 atoms, 4×4×4 k-mesh, 7×7×7 k-mesh for the density of states, spin-polarised): 75 s on 16 vCPUs (AMD EPYC)."]}}